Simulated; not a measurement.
{"formula": "LaGa2Al6", "space_group": "P4/mmm", "property": "relaxed structure and formation energy", "method": {"name": "r²SCAN", "program": "dft", "known_error": "On alloys and other crystals with few anions or none in our tests, it missed measured formation enthalpies by 0.05 eV per atom and volumes by 1.5% on average. Its competing phases and elements may have used any of our builds. Put on one zero, their energies agreed within 0.13 meV per atom in nine of ten, but about one magnetic run in fifty ended in another state."}, "notes": ["A learned potential took the relaxation's first steps, and DFT finished it. No distortion of lower symmetry was looked for, except any that an order of spins or orbitals brings, so the crystal may be unstable against one.", "The hull is built from a list of measured and predicted phases of these elements, in the same method. Most of those were relaxed by a learned potential and then loosely by DFT, which in a few left the potential's cell as it was.", "The states at the Fermi level are averaged over about 0.1 eV.", "A label such as Al1 counts that element's sites, in the structure's order.", "The formation energy is relative to double hcp La, α-Ga and fcc Al.", "Our list of phases has no other structure of this formula, so none was compared."], "structure": {"cell": {"a": 4.149, "c": 9.641}, "sites": [["La", "1a", 0, 0, 0], ["Ga", "2h", 0.5, 0.5, 0.1298], ["Al", "1b", 0, 0, 0.5], ["Al", "1d", 0.5, 0.5, 0.5], ["Al", "4i", 0, 0.5, 0.2972]], "relaxed_in": "r²SCAN", "before_relaxation": {"source": "a calculated one from the Alexandria database", "space_group": "P4/mmm", "cell": {"a": 4.173, "c": 9.736}, "sites": [["La", "1a", 0, 0, 0], ["Ga", "2h", 0.5, 0.5, 0.1287], ["Al", "1b", 0, 0, 0.5], ["Al", "1d", 0.5, 0.5, 0.5], ["Al", "4i", 0, 0.5, 0.2964]]}}, "values": {"formation_energy_eV_per_atom": -0.247, "energy_above_hull_meV_per_atom": 59, "cohesive_energy_eV_per_atom": 3.71, "band_gap_eV": 0.0, "states_at_fermi_level_per_eV_per_atom": 0.45, "unenhanced_sommerfeld_coefficient_mJ_per_K2_per_mol_of_atoms": 1.06, "density_g_per_cm3": 4.4, "volume_Å3_per_atom": 18.44, "magnetic_order": "none", "dimensions_of_bonding": 3, "is_polar": false, "nearest_neighbours_Å": {"Ga–Ga": 2.5, "Ga–Al": 2.63, "Al–Al": 2.85, "La–Ga": 3.19}, "neighbours": {"La": "8 Ga at 3.19 Å and 8 Al at 3.54 Å", "Ga": "1 Ga at 2.50 Å, 4 Al at 2.63 Å and 4 La at 3.19 Å", "Al1": "12 Al (8 at 2.85 and 4 at 2.93 Å) [cuboctahedron]", "Al2": "12 Al (8 at 2.85 and 4 at 2.93 Å) [cuboctahedron]", "Al3": "2 Ga at 2.63 Å, 8 Al (4 at 2.85 and 4 at 2.93 Å) and 2 La at 3.54 Å"}, "lowest_mixture_of_other_formulas": [{"formula": "LaGa2Al2", "space_group": "I4/mmm", "share_of_atoms": 0.556, "formation_energy_eV_per_atom": -0.551, "structure_is_from": "the Materials Project"}, {"formula": "Al", "share_of_atoms": 0.444}], "energy_above_that_mixture_meV_per_atom": 59}, "notes_on_the_results": {"notes": ["No moments survive from a start with parallel spins."]}, "run_times": {"relaxation_and_ground_state": ["The learned potential PET-MAD, first guess at the structure, which DFT may not use (9 atoms): 13 s on 4 vCPUs (AMD EPYC).", "r²SCAN single point, 4 runs (9 atoms): from 8 s (196 k-points, light settings) to 11 s (64 k-points, spin-polarised) on 4 vCPUs (AMD EPYC), summing to 38 s.", "r²SCAN relaxation (9 atoms, 256 k-points, 6 steps): 13 s on 4 vCPUs (AMD EPYC).", "r²SCAN relaxation (9 atoms, 576 k-points, 5 steps): 8 s on 16 vCPUs (AMD EPYC).", "r²SCAN single point with band energies (9 atoms, 256 k-points, bands at 144 k-points): 7 s on 16 vCPUs (AMD EPYC).", "Together these used 8.3 vCPU-minutes."]}}